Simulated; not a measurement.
{"formula": "C14H15NO3", "space_group": "P2_1", "property": "band gap", "method": {"name": "HSE06, without phonons or spin–orbit coupling, but for the values that name the coupling", "program": "dft", "known_error": "In our tests on crystals of molecules or rare-gas atoms, HSE06's gap was 2 to 4.6 eV narrower than our G₀W₀'s and 3.8 narrower than one measured band gap, though 0.3 above one edge of absorption."}, "notes": ["Coordinates of k are in the reciprocal axes of the conventional cell."], "structure": {"cell": {"a": 7.696, "b": 5.723, "c": 13.669, "beta": 97.54}, "sites": [["C", "2a", 0.019, 0, 0.2695], ["C", "2a", 0.1761, 0.1294, 0.9615], ["C", "2a", 0.1847, 0.0674, 0.5783], ["C", "2a", 0.1937, 0.9035, 0.3156], ["C", "2a", 0.2124, 0.9777, 0.8873], ["C", "2a", 0.2277, 0.0733, 0.06], ["C", "2a", 0.2488, 0.9912, 0.4192], ["C", "2a", 0.256, 0.5883, 0.2225], ["C", "2a", 0.2998, 0.7685, 0.9123], ["C", "2a", 0.3159, 0.8656, 0.0857], ["C", "2a", 0.3512, 0.7132, 0.011], ["C", "2a", 0.3693, 0.7954, 0.192], ["C", "2a", 0.4122, 0.0816, 0.4281], ["C", "2a", 0.4784, 0.0507, 0.3337], ["H", "2a", 0.0118, 0.4385, 0.8062], ["H", "2a", 0.0241, 0.1907, 0.2683], ["H", "2a", 0.0852, 0.449, 0.6884], ["H", "2a", 0.0699, 1.052, 0.6164], ["H", "2a", 0.1084, 0.2934, 0.944], ["H", "2a", 0.1736, 1.0216, 0.8103], ["H", "2a", 0.1434, 0.5594, 0.166], ["H", "2a", 0.2208, 0.2506, 0.5718], ["H", "2a", 0.1994, 0.1922, 0.1173], ["H", "2a", 0.2932, 0.9654, 0.6162], ["H", "2a", 0.3294, 0.651, 0.8544], ["H", "2a", 0.3305, 0.4266, 0.2347], ["H", "2a", 0.4207, 0.551, 0.0298], ["H", "2a", 0.4893, 0.1555, 0.4923], ["H", "2a", 0.5086, 0.7497, 0.2024], ["O", "2a", 0.1333, 0.9713, 0.4814], ["O", "2a", 0.1986, 0.6533, 0.314], ["O", "2a", 0.3728, 0.5831, 0.6859], ["N", "2a", 0.3402, 0.973, 0.2645]], "relaxed_in": "r²SCAN+rVV10", "starting_structure": "a measured one from the Crystallography Open Database"}, "values": {"band_gap_eV": 5.03, "gap_type": "indirect", "valence_top_at": "zone-boundary point k = (0, 0, 0.5)", "conduction_bottom_at": "zone-boundary point k = (0.5, 0, −0.5)", "least_direct_gap_eV": 5.07, "least_direct_gap_at": "zone-boundary point k = (0, 0, 0.5)", "band_gap_with_spin_orbit_eV": 5.03}, "ground_state": {"method": "r²SCAN+rVV10", "program": "dft", "energy_above_hull_meV_per_atom": 213, "band_gap_eV": 4.04, "magnetic_order": "none"}, "notes_on_the_results": {"notes": ["Spin–orbit coupling doesn't change the gap in r²SCAN on this structure, and so is taken not to change HSE06's.", "The remaining notes are on the crystal's structure and ground state.", "Its volume ends 5% smaller than in the measured structure from which it began. The calculation leaves out thermal and zero-point expansion."]}, "run_times": {"this_property": ["HSE06 single point with band energies (66 atoms, 12 k-points, bands at 6 k-points): 27 s on 16 vCPUs (AMD EPYC).", "r²SCAN single point, 2 runs (66 atoms): 16 s (18 k-points) and 34 s (80 k-points) on 16 vCPUs (Intel Xeon).", "r²SCAN single point with band energies, 3 runs (66 atoms, 18 k-points): from 14 s (bands at 14 k-points) to 42 s (bands at 89 k-points) on 16 vCPUs, summing to 95 s.", "r²SCAN+SOC single point with band energies (66 atoms, 18 k-points, with a search for the band edges over many further k-points): 2.4 min on 16 vCPUs (Intel Xeon).", "Together these used 84 vCPU-minutes.", "Of these, the runs added for a study of the band edges with spin–orbit coupling (methods run: r²SCAN, r²SCAN+SOC) used 77 vCPU-minutes.", "A calculation may also rest on runs that weren't added for it."]}}